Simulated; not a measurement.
{"formula": "Cs2CeCu2Se4", "space_group": "C2/m", "property": "Bader charges", "method": {"name": "r²SCAN+rVV10, with Bader's analysis of the density", "program": "our DFT code", "known_error": "In our tests on over 100 crystals, our DFT code's and VASP's mean charges of an element differed by 0.01 e in the median, and by about 0.3 e at most, in perchlorates, where our DFT code's match a calculation with all the electrons."}, "notes": ["Sites are numbered by element in the order of the structure's list, and are given only where an element's atoms differ by 0.05 e or more.", "A Bader charge is not an oxidation state: in a salt it's usually smaller, and in an alloy it also counts how the atoms share the space.", "Our own script averages the atoms' charges, and gives any maximum of the density on a bond between two like atoms of a non-metal or metalloid to those atoms.", "The remaining notes are on the crystal's structure and ground state.", "r²SCAN leaves the 4f electron of trivalent Ce at the Fermi level, which can make an insulator a metal. A partly filled 4f shell has several states in r²SCAN, and a calculation can end in one that is up to 0.1 eV per atom above the lowest.", "r²SCAN+rVV10 puts Cu's and Ag's filled d levels too high, so such a compound's gap is typically 0.6 to 1.1 eV too narrow, and can close."], "caution": "The crystal's structure or ground state is in some doubt; see the notes after the results.", "structure": {"cell": {"a": 15.109, "b": 4.163, "c": 8.326, "beta": 108.1}, "sites": [["Cs", "4i", 0.1402, 0, 0.5603], ["Ce", "2a", 0, 0, 0], ["Cu", "4i", 0.324, 0, 0.018], ["Se", "4i", 0.1969, 0, 0.1527], ["Se", "4i", 0.4784, 0, 0.2251]], "relaxed_in": "r²SCAN+rVV10", "starting_structure": "a calculated one from the Alexandria database"}, "values": {"mean_charges_e": {"Cs": 0.77, "Ce": 1.81, "Cu": 0.38, "Se": -1.03}, "charges_of_unlike_sites_e": {"Se1": -0.98, "Se2": -1.08}, "mean_basin_volumes_Å3": {"Cs": 35.9, "Ce": 19.3, "Cu": 14.5, "Se": 32.2}}, "ground_state": {"method": "r²SCAN+rVV10", "program": "our DFT code", "energy_above_hull_meV_per_atom": 0, "magnetic_order": "none"}, "notes_on_the_results": {"notes": ["The remaining notes are on the crystal's structure and ground state.", "Its Ce comes out tetravalent, with no moment, which is doubtful in a compound without N, O, F or Cl: in our tests Ce was trivalent in all 30 such compounds that had a gap and a measured structure, though most of their formulas ask for that. So the real crystal, if it exists, may have moments on Ce, and then a narrower gap or none, whatever the method's usual error."]}, "run_times": {"this_property": ["Our DFT code, r²SCAN+rVV10 single point with Bader charges (9 atoms, 160 k-points): 71 s on 4 vCPUs (Intel Xeon)."]}}